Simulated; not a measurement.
{"formula": "HgSe", "space_group": "F-43m", "property": "core-level shift in X-ray photoemission", "of": {"line": "Hg 4f", "reference": "mercury, in space group 166"}, "method": {"name": "r²SCAN without spin–orbit coupling, with a core electron taken out of one atom in a supercell of 32 atoms, and the valence electrons relaxed (ΔSCF). Our own script subtracts the reference crystal's result", "program": "VASP 6.6.1", "known_error": "In our tests on 43 lines of metals it missed the measured shifts by 0.3 eV on average, and Pd's and Pt's in intermetallics were about 0.6 too high."}, "notes": ["A positive shift is a higher binding energy than the reference's. The initial-state part is from the level's depth in the ground state, and the screening part is positive where the hole is screened less well than in the reference. Satellites, vibrations and surfaces are left out.", "The level's depth is from the crystal's own cell, and the screening part from two runs of the supercell with the same settings, with the hole and without. There the hole's atom is a species of its own, and the others may have softer PAW files.", "The reference was calculated at its measured structure.", "The remaining notes are on the crystal's structure and ground state.", "A real form can lie above another if it is made at high pressure or temperature. DFT can also misrank two forms, as r²SCAN puts rutile above anatase, and hcp Co above bcc."], "caution": "Some of these results are doubtful; see the notes after them.", "structure": {"cell": {"a": 6.144}, "sites": [["Hg", "4a", 0, 0, 0], ["Se", "4c", 0.25, 0.25, 0.25]], "relaxed_in": "r²SCAN+rVV10", "starting_structure": "a measured one from the Crystallography Open Database"}, "values": {"binding_energy_from_the_fermi_level_eV": 99.43, "binding_energy_shift_eV": -0.47, "initial_state_part_eV": -0.75, "screening_part_eV": 0.28, "counted_from": "the Fermi level", "reference_counted_from": "the Fermi level"}, "ground_state": {"method": "r²SCAN+rVV10", "program": "our DFT code", "energy_above_hull_meV_per_atom": 24, "magnetic_order": "none"}, "notes_on_the_results": {"notes": ["The crystal has too few states at the Fermi level to take the hole's electron, so the supercell is left charged, with no correction for that. The energies may be too low by 0.1 to 0.3 eV.", "The remaining notes are on the crystal's structure and ground state.", "The crystal lies 24 meV per atom above another structure of this formula, one from the Materials Project in space group P3_221.", "The ground state's bands, in r²SCAN+rVV10, touch or overlap only slightly, and that functional can close a real gap."]}, "run_times": {"this_property": ["VASP, r²SCAN ground state with its core levels, 2 runs: 21 s (2 atoms, 15×15×15 k-mesh) and 39 s (1 atom, 22×22×22 k-mesh) on 16 vCPUs.", "VASP, r²SCAN ΔSCF core-level binding energy from a ground state and a core-hole run, 3 runs: from 3.7 min to 16 min (both of those: 32 atoms, 3×3×3 k-mesh) on 16 vCPUs (AMD EPYC), summing to 24 min.", "Together these used 6.7 vCPU-hours.", "Its runs, timed or not, include those on its reference."]}}